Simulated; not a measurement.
{"formula": "C10H18MnN4O10", "space_group": "C2/m", "property": "lattice thermal conductivity", "of": {"temperature_K": 600}, "method": {"name": "the phonons' Boltzmann equation by relaxation times, with three-phonon and isotope scattering but none by spins, and wave-like tunnelling between branches, on forces from r²SCAN+U+rVV10", "program": "The DFT code and phono3py 4.13, with our own scripts for the force constants", "known_error": "In our tests near 300 K, some in PBEsol, crystals that were too anharmonic for this method or had imaginary modes came out at 0.3 to 4 times the measured value."}, "notes": ["The forces are those of the ferromagnetic state that was calculated, at 0 K. Heat that the spins carry is left out, and so is their scattering of phonons. That scattering would lower the lattice's part, above all where the spins are disordered. In our test at 300 K, MnF₂, MnO and MnTe, and NiO and Fe₂O₃ with a U, came out at 0.7 to 1.4 times their measured conductivities, but Cr₂O₃ at 3.4 times.", "Hydrogen's zero-point motion is large, and its effect on the force constants is left out. An element's sites are numbered in the order in which the structure lists them.", "Wavevectors q are in the reciprocal axes of the conventional cell.", "The remaining notes are on the crystal's structure and ground state.", "In our tests on oxides of divalent Mn or Ni, the gap in r²SCAN with a U was mostly too narrow, by up to 1.8 eV.", "r²SCAN+U+rVV10 can choose the wrong magnetic order, or give one to a crystal that really has none."], "caution": "Some of these results are doubtful; see the notes after them.", "values": {"conductivity_W_per_m_K": null}, "structure": {"cell": {"a": 18.991, "b": 6.489, "c": 6.176, "beta": 98.78}, "sites": [["N", "4i", 0.1081, 0, 0.8949], ["N", "4i", 0.1661, 0, 0.0465], ["H", "4i", 0.0638, 0, 0.57], ["H", "4i", 0.1808, 0, 0.432], ["H", "4i", 0.2742, 0, 0.1137], ["H", "4i", 0.3883, 0, 0.3748], ["H", "4i", 0.3959, 0, 0.1245], ["H", "8j", 0.0087, 0.3246, 0.7253], ["H", "8j", 0.0701, 0.3259, 0.2251], ["Mn", "2a", 0, 0, 0], ["C", "4i", 0.1133, 0, 0.6826], ["C", "4i", 0.1785, 0, 0.6064], ["C", "4i", 0.2296, 0, 0.9813], ["C", "4i", 0.2391, 0, 0.7611], ["C", "4i", 0.3119, 0, 0.6928], ["O", "4i", 0.3148, 0, 0.493], ["O", "4i", 0.3657, 0, 0.8438], ["O", "4i", 0.4237, 0, 0.2721], ["O", "8j", 0.0313, 0.234, 0.2519]], "relaxed_in": "r²SCAN+U+rVV10 (U = 1.7 eV on Mn)", "starting_structure": "a measured one from the Crystallography Open Database"}, "ground_state": {"method": "r²SCAN+U+rVV10", "program": "dft", "energy_above_hull_meV_per_atom": 186, "magnetic_order": "ferromagnetic", "kind_of_order_is_decided_in_this_method": false}, "notes_on_the_results": {"notes": ["The conductivity isn't settled, since the fitted force constants give imaginary phonons, among them one of 14i cm⁻¹ at the zone-boundary point q = (1, 0, 0) (in the Brillouin zone of C2/m), moving the atoms mostly along b, with 49% of its kinetic energy on O (24% on O4 and 12% on O3), 21% on Mn, 12% on C and 12% on N, so the crystal may be unstable at 0 K in this method, though the error from the fit or the k-points can be as large in a soft mode.", "With the imaginary modes simply left out, phono3py gives 1.5 W/(m K) at 600 K, as a mean over directions, with principal values from 0.62 to 2.5. That is by relaxation times and tunnelling, and without four-phonon scattering. It may be far off, and counts as no value. In our test in DFT, five real crystals with modes of up to 110i cm⁻¹ came out at 0.3 to 1.9 times their measured conductivities.", "Its harmonic spectrum, by frozen waves, leaves it unsettled whether any mode is imaginary. The lowest came out at 7i cm⁻¹ at the zone-boundary point q = (1, 0, 0).", "The remaining notes are on the crystal's structure and ground state.", "Its volume ends 6% smaller than in the measured structure from which it began. The calculation leaves out thermal and zero-point expansion.", "The magnetic order is undecided, since the lowest states are too close to rank with confidence.", "The gap depends on the order: in r²SCAN+U+rVV10 and on the same k-points, another state, with opposed spins and no net moment, has a gap that is 0.06 eV wider."]}, "run_times": {"this_property": ["Drawing of randomly displaced supercells: 8 s on 4 vCPUs (AMD EPYC).", "r²SCAN+U+rVV10 single point, 74 runs (spin-polarised): from 24 s (129 atoms, 2×2×2 k-mesh) to 2.1 min (215 atoms, 2×2×2 k-mesh) on 16 vCPUs (Intel Xeon), summing to 67 min.", "PBEsol+U single point (43 atoms, 24 k-points, spin-polarised): 24 s on 4 vCPUs (Intel Xeon).", "PBEsol+U relaxation, 2 runs (43 atoms, spin-polarised): 27 s (96 k-points, 2 steps) and 30 s (24 k-points, 10 steps) on 16 vCPUs (Intel Xeon).", "PBEsol+U single point with band energies, 3 runs (43 atoms, 96 k-points, spin-polarised): from 21 s (bands at 26 k-points) to 35 s (bands at 38 k-points) on 16 vCPUs (Intel Xeon), summing to 85 s.", "PBEsol+U DFPT permittivity and Born charges with their ground state (43 atoms, 48 k-points, further k-points of its own for the field's response, spin-polarised): 94 s on 16 vCPUs (Intel Xeon).", "phono3py, harmonic phonons, after a fit of force constants to given forces (43 atoms, 90 q-points): 11 min on 16 vCPUs (AMD EPYC).", "phono3py, phonon Boltzmann transport by relaxation times with three-phonon scattering, after a fit of force constants to given forces (43 atoms, 90 q-points): 17 min on 16 vCPUs (AMD EPYC).", "Together these used 26 vCPU-hours."]}}